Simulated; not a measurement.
{"title": "AsH₃(g) → AsH₂* + H*, at the two atoms of the upper terrace's last dimer (bare Si and bare Si) on otherwise H-covered Si(001)-2×1 with rebonded SB steps", "sort": "dissociative adsorption", "process": "epitaxy on Si from the vapour, or its doping, pretreatment or contamination", "equation": "AsH₃(g) → AsH₂* + H*", "surface": "H-covered Si(001)-2×1 with rebonded SB steps: a strip of the top layer, three dimers long, that repeats every eight surface spacings. The steps cross its dimer rows, and the lower terrace's first atoms are bonded to their edges. Each dangling bond bears H, except at the reacting site. The site is the two atoms of the upper terrace's last dimer (Si and Si), which are bare. What it costs to uncover a site isn't counted. In the equation, * marks a group on the surface.", "molecules": ["arsine"], "series": [{"series": "dissociative adsorption, as the site changes (reaction: AsH₃(g) → AsH₂* + H*; crystal: Si; face: (001)-2×1 with rebonded SB steps; cover of the other sites: H)", "what_changes": "the site", "here": "at the two atoms of the upper terrace's last dimer (bare Si and bare Si)"}, {"series": "dissociative adsorption, as the reaction changes (crystal: Si; face: (001)-2×1 with rebonded SB steps; cover of the other sites: H; at the two atoms of the upper terrace's last dimer (bare Si and bare Si))", "what_changes": "the reaction", "here": "AsH₃(g) → AsH₂* + H*"}, {"series": "dissociative adsorption, as the cover of the other sites changes (reaction: AsH₃(g) → AsH₂* + H*; crystal: Si; face: (001)-2×1 with rebonded SB steps; at the two atoms of the upper terrace's last dimer (bare Si and bare Si))", "what_changes": "the cover of the other sites", "here": "H"}], "method": {"slab": "The slab has 7 atomic layers, and was built at the bulk's r²SCAN+rVV10 lattice constants. Its lowest two layers are held, as is the underside's ending of H. The top's reconstruction and cover were chosen, and weren't tested against others. For this record DFT relaxed all but the 128 held atoms of the slab's 294 (Si₂₀₄H₉₀), in a periodic cell of 15.37 by 30.75 Å at 90° (4.73 nm²) that is 25 Å high.", "dft": "Plane-wave PAW DFT in our DFT code, with a cutoff of 510 eV (around which the plane waves fade out), the single k-point (0.25, 0.25), Gaussian smearing of 0.02 eV and a dipole correction. Each gas is one molecule in a box, at the same cutoff. Structures were converged on r²SCAN+rVV10's own forces, to 0.03 eV/Å unless a doubt says otherwise, by our optimiser, in which a learned potential only chooses the next point. Each energy is then a single point with a search for lower electronic states, magnetic ones included. The values in HSE06-D3(BJ), rev-vdW-DF2 and RPBE are such single points on r²SCAN+rVV10's structures, and not those methods' own minima or saddles. RPBE has no dispersion term, so can put a state that dispersion binds, as it does a large adsorbed molecule, far too high.", "search": "Paths were searched with the potential PET-MAD (PET-MAD-S 1.6, learned from r²SCAN without spin), with D3(BJ) added. From 2 choices of reacting atoms it relaxed 109 poses with the bonds half made, tried to climb from 15 of them to saddles, and drove the bonds from 10 other starts, and found 19 paths, repeats included. 4 of the lowest paths were then tried in DFT. The record gives one that runs downhill from the gas if there is one, and otherwise the lowest, preferring those without side reactions. Each saddle has a negative curvature in DFT, and was followed down on both sides. A lower path, or another reaction altogether, may exist. Any barrier between the gas and the path's start wasn't searched for in DFT.", "clusters": "A value “on a cluster” is the slab's in HSE06-D3(BJ), plus the named method's less HSE06-D3(BJ)'s on H15AsSi9, which is cut from each structure around the reacting atoms, with H on its 12 cut bonds. A gas is its own cluster. Those runs are our DFT code's, all-electron and scalar-relativistic, with the functionals in x2c-TZVPPall with added diffuse functions, and with no counterpoise correction. CCSD(T) is on restricted Hartree–Fock orbitals, with a frozen core and frozen natural orbitals, in x2c-TZVPPall, and MP2 adds the step to x2c-QZVPPall with diffuse functions, without extrapolating. Whatever the cluster leaves out, such as most of a molecule's binding by dispersion, stays the hybrid's. As a test of the cut, the change from r²SCAN+rVV10 to HSE06-D3(BJ) in the barrier differs by 0.02 eV between cluster and slab, or 4% of that value.", "zero_point_terms": "They are harmonic, from the vibrations of 10 atoms at and around the reacting bonds, with all the others held. Each is for r²SCAN+rVV10's own states, and needn't suit a method whose value is between others."}, "known_errors": ["This sort of step missed our check against measurements. Against 3 measured activation energies of hydrides' and HCl's sticking on Si(001) and Ge(001), with zero-point terms added and the lowest of our mechanisms for each, r²SCAN+rVV10 was off by 0.33 eV on average (98% of their mean size), and too low in each. On the same structures the error was 0.26 eV (77%) in HSE06-D3(BJ), 0.21 eV (62%) in rev-vdW-DF2, 0.19 eV (57%) in RPBE. An apparent activation energy of sticking is only a rough measure of the saddle's energy from the gas.", "In 94 random steps of this kind, a second search with two to four times the tries found a path more than 0.1 eV lower, or one with no barrier, in 6, where barriers averaged 1.0 eV. Six slower ones hadn't ended, and neither search can find a mechanism that wasn't among its routes.", "On our structures, mostly of non-metals, VASP's single points repeated 133 of r²SCAN+rVV10's barriers to 0.008 eV on average (1% of their mean size), and 159 reaction energies to 0.012 eV (1%). A finer k-mesh moved such values by under 0.01 eV on average (under 1%), and by 0.17 eV at most.", "Energies are electronic ones, extrapolated to no smearing, with no zero-point, thermal or entropy terms and no spin–orbit coupling. They hold for this slab and coverage, and the slab's size wasn't varied for this case."], "reacting_bonds": {"site_and_mechanism": "AsH₂ goes to a surface Si atom and H to the other", "bonds_to_form": ["As295–Si3", "H296–Si4"], "bonds_to_break": ["As295–H296"]}, "outcome": "One saddle was found on the path.", "values": [{"quantity": "barrier", "definition": "The energy of the saddle less that of the path's start.", "eV": {"r²SCAN+rVV10": 0.44, "CCSD(T) on a cluster": 0.59, "HSE06-D3(BJ)": 0.48, "rev-vdW-DF2": 0.43, "RPBE": 0.43, "ωB97M-V on a cluster": 0.66}, "agreement": "The slab's 3 methods with dispersion span 0.05 eV, or 11% of r²SCAN+rVV10's value.", "zero_point_term_to_add_eV": {"r²SCAN+rVV10": -0.08}}, {"quantity": "saddle's energy from the gas", "definition": "The energy of the saddle less that of the reactants apart. It's negative where the saddle lies below the gas's level.", "eV": {"r²SCAN+rVV10": -0.2, "CCSD(T) on a cluster": 0.03, "HSE06-D3(BJ)": -0.33, "rev-vdW-DF2": -0.14, "RPBE": 0.16, "ωB97M-V on a cluster": -0.07}, "agreement": "The slab's 3 methods with dispersion agree on the sign, and span 0.19 eV, or 95% of r²SCAN+rVV10's value. RPBE, without dispersion, has the opposite sign to r²SCAN+rVV10.", "zero_point_term_to_add_eV": {"r²SCAN+rVV10": -0.01}}, {"quantity": "reverse barrier", "definition": "The energy of the saddle less that of the path's end.", "eV": {"r²SCAN+rVV10": 2.29, "CCSD(T) on a cluster": 2.46, "HSE06-D3(BJ)": 2.24, "rev-vdW-DF2": 2.15, "RPBE": 2.16, "ωB97M-V on a cluster": 2.54}, "agreement": "The slab's 3 methods with dispersion span 0.14 eV, or 6% of r²SCAN+rVV10's value.", "zero_point_term_to_add_eV": {"r²SCAN+rVV10": -0.07}}, {"quantity": "adsorption energy", "definition": "The energy of the path's start less that of the reactants apart. It's negative where the gas binds. In that state Si3–As295 formed already, though none of the step's bonds has parted. Only places near the reacting sites were searched.", "eV": {"r²SCAN+rVV10": -0.64, "CCSD(T) on a cluster": -0.56, "HSE06-D3(BJ)": -0.81, "rev-vdW-DF2": -0.57, "RPBE": -0.26, "ωB97M-V on a cluster": -0.73}, "agreement": "The slab's 3 methods with dispersion agree on the sign, and span 0.24 eV, or 38% of r²SCAN+rVV10's value. RPBE, without dispersion, has the same sign as r²SCAN+rVV10.", "zero_point_term_to_add_eV": {"r²SCAN+rVV10": 0.07}}, {"quantity": "reaction energy", "definition": "The energy of the path's end less that of the reactants apart. It's negative where the step releases energy. The product is the minimum in which this path ends, and may not be the lowest.", "eV": {"r²SCAN+rVV10": -2.48, "CCSD(T) on a cluster": -2.44, "HSE06-D3(BJ)": -2.57, "rev-vdW-DF2": -2.29, "RPBE": -2.0, "ωB97M-V on a cluster": -2.61}, "agreement": "The slab's 3 methods with dispersion agree on the sign, and span 0.28 eV, or 11% of r²SCAN+rVV10's value. RPBE, without dispersion, has the same sign as r²SCAN+rVV10.", "zero_point_term_to_add_eV": {"r²SCAN+rVV10": 0.06}}], "rate_constants": {"about": "log₁₀ of rates in s⁻¹ over one saddle at one site, by harmonic transition-state theory. Each takes its method's energies, and r²SCAN+rVV10's quantum vibrations of the atoms that the zero-point terms cover, with those under 50 cm⁻¹ raised to that. The spread is that of the methods with dispersion. It isn't the whole error, since tunnelling, other paths, anharmonic motion and the other atoms' entropy are left out. None is given where a barrier is too low for the theory, or from a molecule that the method binds by under 3kT. They haven't been checked against measurements, and aren't rates of growth or etching.", "tables": [{"of": "From the gas over the saddle. It's for a free site and an ideal gas at 1 Torr, and holds while adsorbed molecules mostly desorb again. None is given where they would mostly fill the site.", "rates": [{"celsius": 400, "log10_per_second": {"r²SCAN+rVV10": 3.4, "CCSD(T) on a cluster": 1.8, "HSE06-D3(BJ)": 4.4, "rev-vdW-DF2": 3.1, "RPBE": 0.8, "ωB97M-V on a cluster": 2.5}, "spread_in_decades": 2.6}, {"celsius": 600, "log10_per_second": {"r²SCAN+rVV10": 3.3, "CCSD(T) on a cluster": 2.0, "HSE06-D3(BJ)": 4.0, "rev-vdW-DF2": 3.0, "RPBE": 1.2, "ωB97M-V on a cluster": 2.5}, "spread_in_decades": 2.0}, {"celsius": 800, "log10_per_second": {"r²SCAN+rVV10": 3.2, "CCSD(T) on a cluster": 2.1, "HSE06-D3(BJ)": 3.8, "rev-vdW-DF2": 2.9, "RPBE": 1.5, "ωB97M-V on a cluster": 2.6}, "spread_in_decades": 1.7}, {"celsius": 1000, "log10_per_second": {"r²SCAN+rVV10": 3.2, "CCSD(T) on a cluster": 2.3, "HSE06-D3(BJ)": 3.7, "rev-vdW-DF2": 2.9, "RPBE": 1.7, "ωB97M-V on a cluster": 2.7}, "spread_in_decades": 1.4}]}, {"of": "From the path's start over the saddle. The molecule can desorb instead, so this doesn't rank gases by how readily they react.", "rates": [{"celsius": 400, "log10_per_second": {"r²SCAN+rVV10": 9.8, "CCSD(T) on a cluster": 8.7, "HSE06-D3(BJ)": 9.5, "rev-vdW-DF2": 9.9, "RPBE": 9.9, "ωB97M-V on a cluster": 8.1}, "spread_in_decades": 1.8}, {"celsius": 600, "log10_per_second": {"r²SCAN+rVV10": 10.4, "CCSD(T) on a cluster": 9.6, "HSE06-D3(BJ)": 10.2, "rev-vdW-DF2": 10.5, "RPBE": null, "ωB97M-V on a cluster": 9.2}, "spread_in_decades": 1.3}, {"celsius": 800, "log10_per_second": {"r²SCAN+rVV10": 10.9, "CCSD(T) on a cluster": 10.2, "HSE06-D3(BJ)": 10.7, "rev-vdW-DF2": 10.9, "RPBE": null, "ωB97M-V on a cluster": 9.8}, "spread_in_decades": 1.1}, {"celsius": 1000, "log10_per_second": {"r²SCAN+rVV10": 11.2, "CCSD(T) on a cluster": 10.6, "HSE06-D3(BJ)": 11.0, "rev-vdW-DF2": 11.2, "RPBE": null, "ωB97M-V on a cluster": 10.3}, "spread_in_decades": 0.9}]}, {"of": "Backwards from the path's end over the saddle.", "rates": [{"celsius": 400, "log10_per_second": {"r²SCAN+rVV10": -3.6, "CCSD(T) on a cluster": -4.9, "HSE06-D3(BJ)": -3.3, "rev-vdW-DF2": -2.6, "RPBE": -2.7, "ωB97M-V on a cluster": -5.5}, "spread_in_decades": 2.9}, {"celsius": 600, "log10_per_second": {"r²SCAN+rVV10": 0.2, "CCSD(T) on a cluster": -0.8, "HSE06-D3(BJ)": 0.5, "rev-vdW-DF2": 1.0, "RPBE": 1.0, "ωB97M-V on a cluster": -1.2}, "spread_in_decades": 2.2}, {"celsius": 800, "log10_per_second": {"r²SCAN+rVV10": 2.7, "CCSD(T) on a cluster": 1.8, "HSE06-D3(BJ)": 2.9, "rev-vdW-DF2": 3.3, "RPBE": 3.2, "ωB97M-V on a cluster": 1.5}, "spread_in_decades": 1.8}, {"celsius": 1000, "log10_per_second": {"r²SCAN+rVV10": 4.3, "CCSD(T) on a cluster": 3.6, "HSE06-D3(BJ)": 4.5, "rev-vdW-DF2": 4.9, "RPBE": 4.8, "ωB97M-V on a cluster": 3.3}, "spread_in_decades": 1.6}]}]}, "states": {"about": "All of these are r²SCAN+rVV10's, unless a key names another method. An atom's number is its place in the cell, and a bonded neighbour is any atom within about 1.3 times the sum of the covalent radii, which at a saddle can be a mere contact. Energies count from the surface before the step, with any arriving gas far away. An imaginary wavenumber is from DFT's curvature along a direction that the optimiser's model gave, so its size is a lower limit. Stiff vibrations are the harmonic ones above 1300 cm⁻¹, of the atoms around the reacting bonds alone. Bader's charges are left out where their basins were doubtful, and on a slab with covalent bonds between like atoms, where their signs can mislead. Löwdin's are on another scale, and are too positive by the electrons that their orbitals miss, as their mean shows. Atoms' moments are Hirshfeld's. A slab's gap and edges are those of the whole thin slab at its k-points, surface states and underside included, so they aren't the material's own. Those points omit Γ, so they can overstate even the slab's gap, and serve only to compare states. Where a molecule has no bound empty level, its LUMO is a state of its box. The dipole is the whole cell's, and is positive where its positive end is on top.", "in_order": [{"state": "the surface before the step", "is": "a minimum", "bonded_neighbours_Å": {"Si3": "Si4 2.25, Si27 2.40, Si31 2.41", "Si4": "Si3 2.25, Si32 2.42, Si28 2.43"}, "loewdin_charges_e": {"Si3": 0.1, "Si4": -0.06, "mean of all atoms": 0.04}, "moments_muB": {"cell": 0.0, "Si4": -0.17, "Si3": 0.15}, "gap_eV": {"r²SCAN+rVV10": 0.88, "HSE06-D3(BJ)": 1.2}, "band_edges_from_the_vacuum_eV": {"r²SCAN+rVV10": {"highest_filled": -4.82, "lowest_empty": -3.94}, "HSE06-D3(BJ)": {"highest_filled": -4.94, "lowest_empty": -3.75}}, "dipole_e_Å": 0.43}, {"state": "the arriving gas", "is": "a molecule of AsH₃", "lengths_Å": {"As295–H296": 1.52}, "stiff_vibrations_per_cm": [2189, 2204, 2204], "bonded_neighbours_Å": {"As295": "H298 1.52, H297 1.52, H296 1.52", "H296": "As295 1.52"}, "loewdin_charges_e": {"As295": 0.09, "H296": 0.03, "mean of all atoms": 0.04}, "homo_lumo_gap_eV": {"r²SCAN+rVV10": 6.79, "HSE06-D3(BJ)": 6.85}}, {"state": "the path's start", "is": "a minimum", "energy_eV": -0.64, "lengths_Å": {"As295–Si3": 2.44, "H296–Si4": 4.07, "As295–H296": 1.5}, "stiff_vibrations_per_cm": [2201, 2257, 2275], "bonded_neighbours_Å": {"Si3": "Si4 2.39, Si27 2.44, Si31 2.46, As295 2.44", "Si4": "Si3 2.39, Si32 2.48, Si28 2.49", "As295": "H297 1.50, H296 1.50, H298 1.51, Si3 2.44", "H296": "As295 1.50"}, "loewdin_charges_e": {"Si3": 0.13, "Si4": -0.23, "As295": 0.43, "H296": 0.06, "mean of all atoms": 0.04}, "gap_eV": {"r²SCAN+rVV10": 0.95, "HSE06-D3(BJ)": 1.32}, "dipole_e_Å": 0.98}, {"state": "the saddle", "is": "a saddle", "energy_eV": -0.2, "lengths_Å": {"As295–Si3": 2.43, "H296–Si4": 2.28, "As295–H296": 1.6}, "angles_deg": {"H296–As295–Si3": 88, "As295–H296–Si4": 110}, "imaginary_wavenumber_per_cm": 811, "stiff_vibrations_per_cm": [1634, 2024, 2262], "bonded_neighbours_Å": {"Si3": "Si4 2.41, Si27 2.42, Si31 2.44, As295 2.43", "Si4": "Si3 2.41, Si28 2.47, Si32 2.47", "As295": "H297 1.50, H298 1.53, H296 1.60, Si3 2.43", "H296": "As295 1.60"}, "loewdin_charges_e": {"Si3": 0.11, "Si4": -0.19, "As295": 0.31, "H296": 0.07, "mean of all atoms": 0.04}, "gap_eV": {"r²SCAN+rVV10": 0.98, "HSE06-D3(BJ)": 1.34}, "dipole_e_Å": 0.87}, {"state": "the path's end", "is": "a minimum", "energy_eV": -2.48, "lengths_Å": {"As295–Si3": 2.39, "H296–Si4": 1.5, "As295–H296": 3.68}, "stiff_vibrations_per_cm": [2142, 2156, 2171], "bonded_neighbours_Å": {"Si3": "As295 2.39, Si4 2.42, Si27 2.44, Si31 2.46", "Si4": "H296 1.50, Si3 2.42, Si28 2.44, Si32 2.45", "As295": "H297 1.52, H298 1.52, Si3 2.39", "H296": "Si4 1.50"}, "loewdin_charges_e": {"Si3": 0.12, "Si4": 0.16, "As295": 0.02, "H296": -0.05, "mean of all atoms": 0.04}, "gap_eV": {"r²SCAN+rVV10": 1.42, "HSE06-D3(BJ)": 1.85}, "dipole_e_Å": 0.45}]}, "structures": {"about": "Positions in Å of the reacting groups and the atoms that hold them, with the vacuum along +z. The slab is periodic in its plane, so two bonded atoms may be printed a cell apart. The minima and saddles are r²SCAN+rVV10's.", "the path's start": "Si3 8.61 15.08 14.65; Si4 10.94 15.06 15.16; Si27 7.75 13.08 13.54; Si28 11.46 13.19 13.61; Si31 7.81 17.23 13.77; Si32 11.41 17.11 13.84; As295 7.67 15.12 16.90; H296 8.07 16.27 17.78; H297 8.03 13.97 17.78; H298 6.17 15.16 17.10", "the saddle": "Si3 8.52 15.08 14.69; Si4 10.90 15.06 15.06; Si27 7.74 13.09 13.55; Si28 11.47 13.16 13.59; Si31 7.79 17.23 13.78; Si32 11.41 17.14 13.83; As295 8.43 15.21 17.11; H296 9.99 15.55 17.10; H297 8.52 13.80 17.62; H298 7.32 15.73 18.03", "the path's end": "Si3 8.39 15.07 14.90; Si4 10.81 15.07 14.89; Si27 7.75 13.13 13.56; Si28 11.47 13.13 13.57; Si31 7.81 17.18 13.80; Si32 11.42 17.18 13.80; As295 7.71 15.25 17.18; H296 11.28 15.07 16.31; H297 8.05 13.80 17.48; H298 6.27 14.90 16.86"}, "run_times": ["relaxations with the learned potential PET-MAD and D3(BJ) (294 atoms): 118 s on 8 vCPUs (AMD EPYC).", "search for the step's paths with the learned potential PET-MAD and D3(BJ) (298 atoms): 9,215 s on 16 vCPUs (AMD EPYC).", "r²SCAN+rVV10 relaxation in our DFT code, with the learned potential PET-MAD choosing the steps, 4 runs (294 to 298 atoms): 231 to 1,206 s each on 16 vCPUs (AMD EPYC).", "a run of our DFT code that needed more memory, 12 runs (294 to 298 atoms): 202 to 3,869 s each on 16 vCPUs (AMD EPYC, Intel Xeon).", "r²SCAN+rVV10 single point in our DFT code, with a search for lower electronic states, 8 runs (294 to 298 atoms): 265 to 1,498 s each on 32 vCPUs (AMD EPYC, Intel Xeon).", "r²SCAN+rVV10 relaxation of a molecule in our DFT code, with the learned potential PET-MAD choosing the steps (4 atoms): 14 s on 8 vCPUs (AMD EPYC).", "r²SCAN+rVV10 single point of a molecule in our DFT code, with a search for lower electronic states (4 atoms): 15 s on 8 vCPUs (AMD EPYC).", "r²SCAN+rVV10 search for saddles and their ends in our DFT code, with the learned potential PET-MAD choosing the steps (298 atoms): 6,944 s on 32 vCPUs (AMD EPYC).", "r²SCAN+rVV10 relaxation in our DFT code, with the learned potential PET-MAD choosing the steps (298 atoms): 1,200 s on 32 vCPUs (AMD EPYC).", "rev-vdW-DF2 single point of a molecule in our DFT code, with a search for lower electronic states (4 atoms): 11 s on 8 vCPUs (AMD EPYC).", "RPBE single point of a molecule in our DFT code, with a search for lower electronic states (4 atoms): 7 s on 8 vCPUs (AMD EPYC).", "HSE06-D3(BJ) single point of a molecule in our DFT code, with a search for lower electronic states (4 atoms): 12 s on 8 vCPUs (AMD EPYC).", "rev-vdW-DF2 single point in our DFT code, with a search for lower electronic states (294 atoms): 308 s on 32 vCPUs (AMD EPYC).", "RPBE single point in our DFT code, with a search for lower electronic states (294 atoms): 599 s on 16 vCPUs (Intel Xeon).", "HSE06-D3(BJ) single point in our DFT code, with a search for lower electronic states (294 atoms): 80 s on one H100.", "rev-vdW-DF2 single points on 3 structures in our DFT code, with a search for lower electronic states (298 atoms): 485 s on 32 vCPUs (AMD EPYC).", "RPBE single points on 3 structures in our DFT code, with a search for lower electronic states (298 atoms): 936 s on 16 vCPUs (AMD EPYC).", "HSE06-D3(BJ) single points on 3 structures in our DFT code, with a search for lower electronic states (298 atoms): 150 s on one H200.", "r²SCAN+rVV10 force constants by finite differences in our DFT code, 4 runs (294 to 298 atoms): 1,394 to 3,266 s each on 16 vCPUs (AMD EPYC, Intel Xeon).", "r²SCAN+rVV10 force constants by finite differences in our DFT code (4 atoms): 38 s on 8 vCPUs (AMD EPYC).", "single points of a molecule or a capped cluster in HSE06-D3(BJ), ωB97M-V, r²SCAN+rVV10, in a triple-zeta basis, in our DFT code, 5 runs (4 to 25 atoms): 3 to 47 s each on 8 vCPUs (AMD EPYC).", "CCSD(T) of a molecule or a capped cluster in a triple-zeta basis, with MP2 in a quadruple-zeta one, in our DFT code, 4 runs (21 to 25 atoms): 117 to 202 s each on 32 vCPUs (AMD EPYC, Intel Xeon).", "CCSD(T) of a molecule or a capped cluster in a triple-zeta basis, with MP2 in a quadruple-zeta one, in our DFT code (4 atoms): 5 s on 8 vCPUs (AMD EPYC)."]}